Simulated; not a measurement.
{"formula": "Rb2TbScTe4", "space_group": "P2/m", "property": "point defect", "of": {"defect": "Mg on Sc's site"}, "method": {"name": "r²SCAN+rVV10 supercell at one k-point, searched from several starting structures in PBEsol, corrected for its size, and set against HSE06's band edges", "program": "VASP 6.6.1, with our DFT code for the band edges and the permittivity, and pydefect 0.10.1 for the correction", "known_error": "Twenty-four acceptors' levels were 0.26 eV from measured ones on average, and mostly too deep, and localised holes were up to 0.8 eV too deep; formation energies were 0.5 eV off for Schottky and Frenkel pairs, nearly all in halides, and a like calculation of neutral oxygen vacancies was 0.8 eV off."}, "notes": ["Charges from +1 to −1 were calculated, in a supercell of 48 atoms whose images lie 9.8 Å apart. There, at one mean-value k-point, away from Γ, VASP relaxed eight defect structures with PBEsol, and then, with r²SCAN+rVV10, the best at each charge that the defect held. A relaxation stops, often at its first step in the second functional, once it is predicted to gain under 4 meV more in the first or 8 meV in the second, and that gain is counted. One that runs out of steps may have up to 50 meV left. The size correction (after Kumagai and Oba) uses a static permittivity of 7.8 to 15.7 by axis.", "Only the nearest neighbours are listed, so longer bonds may be left out.", "The remaining notes are on the crystal's structure and ground state.", "Tb is calculated as trivalent, with its 4f electrons held in the core, so their moment and levels are left out. Its PAW file is pslibrary's, regenerated with an added f projector that was set by agreement with VASP.", "The gap in r²SCAN+rVV10 is typically 20 to 30% too narrow, by our tests."], "caution": "Some of these results are doubtful; see the notes after them.", "values": {"host_band_gap_eV": 1.72, "stable_charges": [0, -1], "further_charges_may_be_stable": true, "transition_levels": [{"charges": "0/-1", "above_valence_band_eV": 0.07, "below_conduction_band_eV": 1.65}], "formation_energy_with_fermi_level_at_valence_band_top_eV": {"0": 0.95, "-1": 1.01}, "formation_energy_with_fermi_level_in_mid_gap_eV": 0.16, "growth_for_these_energies": {"favours_the_defect": "most", "chemical_potentials_from_elements_at_0_K_eV": {"Mg": -2.07, "Sc": -3.68}, "in_equilibrium_with": ["the phases into which the crystal would decompose, in its place", "solid RbScTe₂ (structure by analogy)", "solid Rb₂Te₃ from the Materials Project", "solid Rb₂Te₅ from the Materials Project", "solid Rb₂Mg₃Te₄ (structure by analogy)"]}, "unpaired_electrons": {"0": 1, "-1": 0}}, "structure": {"cell": {"a": 7.626, "b": 4.399, "c": 8.792, "beta": 106.77}, "sites": [["Rb", "1a", 0, 0, 0], ["Rb", "1e", 0.5, 0.5, 0], ["Tb", "1f", 0, 0.5, 0.5], ["Sc", "1g", 0.5, 0, 0.5], ["Te", "2m", 0.2438, 0, 0.6996], ["Te", "2n", 0.2789, 0.5, 0.3059]], "relaxed_in": "r²SCAN+rVV10", "starting_structure": "a calculated one from the Alexandria database"}, "ground_state": {"method": "r²SCAN+rVV10", "program": "our DFT code", "energy_above_hull_meV_per_atom": 8, "magnetic_order_without_4f_moments": "none"}, "notes_on_the_results": {"notes": ["Aligned by the mean electrostatic potential, HSE06's valence-band top lies 0.19 eV below r²SCAN+rVV10's, and its conduction-band bottom 0.24 eV above r²SCAN+rVV10's, whose gap is 1.28 eV with the supercell's settings. Spin–orbit coupling is left out, and may narrow that gap by up to a few tenths of an eV. The 4f electrons of Tb are held in the core, so any band edge, level or trapping that they would bring is left out. Unless it is said below, a deep level stays put while those edges move, so its depth changes by that edge's shift.", "At the level (0/−1) the hole is localised on a pair of Te that were 4.11 Å apart, though it is at the point of spreading. Its energy is taken from the orbital that it empties, in the distorted cell with that orbital filled, since r²SCAN would spread it out, and moves with the valence-band top from r²SCAN to HSE06. It isn't known whether the defect can turn positive, since no starting structure put a second hole into the first one's distortion.", "At a charge of −1, it has 6 Te at 3.03 to 3.06 Å, where Sc had 6 Te at 2.99 Å. At a charge of 0 the defect has the localised hole. It is shared by two Te, which close from 4.11 to 3.49 Å and hold 33% of its orbital each.", "These energies put the crystal 8 meV per atom above its competing phases of other formulas, which is within the functional's error, so it is taken as level with them, which narrows the chemical potentials' range or fixes them.", "These further numbers aren't settled. The distortion that traps the hole costs 0.71 eV, so that its light would peak at 0.94 eV.", "With the Fermi level less than 0.70 eV below the conduction-band bottom its energy is below zero, so it would form until it had pushed the Fermi level back."]}, "run_times": {"this_property": ["Our DFT code, r²SCAN single point, 2 runs (8 atoms): 7 s (36 k-points) and 17 s (140 k-points) on 4 vCPUs (Intel Xeon).", "Our DFT code, r²SCAN single point with band energies (8 atoms, 36 k-points, bands at 96 k-points): 14 s on 16 vCPUs (Intel Xeon).", "Our DFT code, r²SCAN single point with band energies, 2 runs (8 atoms): 12 s (36 k-points, bands at 21 k-points) and 13 s (72 k-points, bands at 4 k-points) on 4 vCPUs (Intel Xeon).", "Our DFT code, HSE06 single point with band energies (8 atoms, 48 k-points, bands at 1 k-point): 1.9 min on 16 vCPUs (Intel Xeon).", "Our DFT code, r²SCAN DFPT Γ-point phonons, permittivity and Born charges with their ground state (8 atoms, 80 k-points, 384-point k-mesh for the field's response in a reduced basis, 672-point k-mesh for the sum of the electric susceptibility): 9.0 min on 16 vCPUs (Intel Xeon).", "pydefect, finite-size charge corrections, 10 runs: 2 to 3 s each on 4 vCPUs (AMD EPYC), summing to 22 s.", "Its runs, timed or not, include those on the perfect crystal, and any on an element, but not those behind its hull of competing phases."]}}